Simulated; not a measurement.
{"formula": "Co2SiO4", "space_group": "Pnma", "property": "relaxed structure and ground state", "method": {"name": "rev-vdW-DF2", "program": "VASP 6.6.1", "in_general": "The crystal is relaxed with density functional theory in VASP, a plane-wave PAW code, using rev-vdW-DF2, a nonlocal van der Waals functional, with spin. DFT starts from a learned potential's guess (PET-MAD or PET-OMat) where that lies near the starting structure, and from the starting structure too where the guess goes far. A few collinear magnetic orders are tried wherever a moment survives, and the relaxation keeps the starting symmetry unless such an order lowers it. All this is at 0 K, for perfectly ordered crystals, without zero-point energy, spin–orbit coupling or a Hubbard U. VASP gives the energies, forces and stresses, and our own optimiser moves the atoms and the cell, with the stress corrected for the finite cutoff.", "caveats": ["This functional's exchange is a GGA's, which makes a magnetic insulator's gap far too narrow, or closes it. In our test rev-vdW-DF2 gave NiCl₂ 1.0 eV, where HSE06 gave 4.2.", "The ground state's runs didn't search the filling of the open d or f shell, so a state of lower energy, perhaps with a gap, may have been missed."]}, "notes": ["This functional's exchange is a GGA's, which makes a magnetic insulator's gap far too narrow, or closes it. In our test rev-vdW-DF2 gave NiCl₂ 1.0 eV, where HSE06 gave 4.2."], "structure": {"cell": {"a": 10.037, "b": 5.913, "c": 4.851}, "sites": [["Co", "4a", 0, 0, 0], ["Co", "4c", 0.2306, 0.25, 0.4932], ["Si", "4c", 0.4068, 0.25, 0.9274], ["O", "4c", 0.0593, 0.25, 0.7122], ["O", "4c", 0.4077, 0.25, 0.2651], ["O", "8d", 0.1634, 0.5278, 0.2784]], "relaxed_in": "rev-vdW-DF2", "starting_structure": "a measured one from the Crystallography Open Database", "before_relaxation": {"space_group": "Pnma", "cell": {"a": 10.3, "b": 6.003, "c": 4.782}, "sites": [["Co", "4a", 0, 0, 0], ["Co", "4c", 0.2235, 0.25, 0.4914], ["Si", "4c", 0.4051, 0.25, 0.9282], ["O", "4c", 0.0513, 0.25, 0.7156], ["O", "4c", 0.408, 0.25, 0.2671], ["O", "8d", 0.1642, 0.5336, 0.2817]]}}, "values": {"volume_Å3_per_atom": 10.28, "density_g_per_cm3": 4.84, "formation_energy_eV_per_atom": -1.616, "band_gap_eV": 0.0, "magnetic_order": "antiferromagnetic", "net_spin_moment_μB_per_formula_unit": 0.0, "largest_atomic_spin_moment_μB": 2.43}, "measured": ["Measured at 300 K: a = 10.300 Å, b = 6.003 Å and c = 4.782 Å (Sazonov et al., Acta Crystallographica B, 2008; COD 2104226). The relaxed volume is 2.6% smaller. In the measured cell, the relaxed fractional coordinates put every atom within 0.09 Å of its measured place."], "notes_on_the_results": {"notes": ["Relaxed Co₂SiO₄: space group Pnma, 28 atoms in the primitive cell, 10.28 Å³ per atom, 4.84 g/cm³", "Neighbours: Co1 has 6 O (2 at 2.08, 2 at 2.12 and 2 at 2.13 Å) [CoO₆ octahedron, angles 75 to 105°]. Co2 has 6 O at 2.02 to 2.18 Å [CoO₆ octahedron, angles 74 to 106°]. Si has 4 O (1 at 1.64, 2 at 1.66 and 1 at 1.67 Å) [SiO₄ tetrahedron, angles 102 to 116°]. O1 has 1 Si at 1.67 Å and 3 Co (1 at 2.02 and 2 at 2.12 Å). O2 has 1 Si at 1.64 Å and 3 Co (2 at 2.08 and 1 at 2.09 Å). O3 has 1 Si at 1.66 Å and 3 Co (1 at 2.06, 1 at 2.13 and 1 at 2.18 Å). The shortest Co–Si distance is 2.71 Å, Co–Co 2.96 Å and Si–Si 3.57 Å.", "Formation energy: −1.616 eV per atom, from ferromagnetic hcp Co (space group P6_3/mmc), Si (space group Fd-3m) and O₂ molecules.", "Magnetism: antiferromagnetic, with no net moment. Spins are parallel out to 3.08 Å, and opposed in all of the Co1–Co2 pairs at 3.64 Å and in all at 3.69 Å. The spins form alternating (001) layers, 2.4 Å apart. The moments within atomic spheres, whose radii are about 0.4 of each atom's shortest bond and so grow with it, are Co1 ±2.37, Co2 ±2.43, O1 ±0.03, O2 ±0.14, O3 ±0.04 μB.", "This is the lowest state found from 13 collinear starts. On the structure relaxed from parallel spins, rougher runs with fewer k-points give the states these energies in meV per Co, by the share of pairs that are opposed: this order (none of Co1–Co1 at 2.95 Å, none of Co1–Co2 at 3.07 Å, all at 3.67 Å and all of Co1–Co1 at 5.60 Å), −28; none of Co1–Co1 at 2.95 Å, none of Co1–Co2 at 3.07 Å, half at 3.67 Å and half of Co1–Co1 at 5.60 Å, −26; parallel, 0; all of Co1–Co1 at 2.95 Å, half of Co1–Co2 at 3.07 Å, half at 3.67 Å and none of Co1–Co1 at 5.60 Å, +18.7. With each relaxed and with the full k-points, this state lies 31 meV per Co below parallel spins. The list leaves out further states, from +8.4 up.", "Band gap (rev-vdW-DF2): none, or under 0.05 eV, as the valence and conduction bands touch or nearly do. The density of states at the Fermi level, averaged over about 0.1 eV, is 0.57 per eV per atom."]}, "run_times": {"this_calculation": ["The learned potential PET-OMat, first guess at the structure, which DFT may not use (28 atoms): 12 s on 4 vCPUs (Intel Xeon).", "VASP, rev-vdW-DF2 single point, 16 runs: from 93 s (28 atoms, 48 k-points, light settings) to 25 min (56 atoms, 24 k-points, spin-polarised, light settings) on 32 vCPUs, summing to 2.5 h.", "The learned potential PET-OMat, finite-difference Hessian to precondition DFT's relaxation, 3 runs (28 atoms): 9 to 13 s each on 4 vCPUs (Intel Xeon), summing to 33 s.", "VASP, rev-vdW-DF2 relaxation, 3 runs (28 atoms, spin-polarised): from 18 min (90 k-points, 4 steps) to 3.9 h (105 k-points, 5 steps) on 32 vCPUs, summing to 5.2 h.", "VASP, rev-vdW-DF2 single point with band energies (28 atoms, 180 k-points, bands at 149 k-points, spin-polarised): 40 min on 32 vCPUs (Intel Xeon).", "Together these used 267 vCPU-hours."]}}